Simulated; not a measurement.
{"formula": "SrAlB3O7", "space_group": "Cmme", "property": "Seebeck coefficient against doping and temperature", "of": {"carriers": "electrons"}, "method": {"name": "Boltzmann equation at a constant relaxation time, on HSE06's bands with spin–orbit coupling, as our own script fitted them to its levels and r²SCAN's", "program": "The DFT code and BoltzTraP2 26.3.1", "known_error": "In our only tests with gaps over 1 eV in r²SCAN, on three oxides and TiCoSb, whose gaps reach 2.2 eV, it fell short of all 14 measured coefficients, typically by a third."}, "notes": ["BoltzTraP2 interpolated the bands from 189 k-points that symmetry leaves distinct, and misses further points near the edges by about 1 meV.", "Each mass is that of one parabolic band with as many electrons and the same conductivity or Seebeck coefficient.", "The values without an axis are for grains of all orientations side by side.", "While one sign of carrier conducts, the coefficient depends on how the relaxation time changes with energy, and not on its length. The second set of values has scattering in proportion to the density of states, which in doped crystals missed measurements by more, nearly always falling short, and sometimes had the wrong sign.", "The highest power factor is sought among the dopings of 10¹⁷ to 10²¹ per cm³ that give the coefficient the carriers' own sign, and leave the Fermi level within 0.5 eV of the gap.", "Doping only moves the Fermi level in the static crystal's bands, which is crude at 10²¹ per cm³. Phonon drag and polarons are left out, and whether the crystal can be so doped or so heated isn't calculated.", "The remaining notes are on the crystal's structure and ground state.", "The gap in r²SCAN is typically 20 to 30% too narrow, by our tests."], "values": {"net_doping_per_cm3": [1e+18, 1e+19, 1e+20, 1e+21], "seebeck_coefficient_microvolt_per_K": {"300 K": [-455, -261, -98, -32], "600 K": [-549, -352, -170, -58], "900 K": [-609, -411, -223, -84]}, "seebeck_coefficient_with_scattering_by_density_of_states_microvolt_per_K": {"300 K": [-402, -212, -62, -9], "600 K": [-491, -295, -116, -17], "900 K": [-543, -345, -157, -30]}, "seebeck_coefficient_by_axis_microvolt_per_K": {"a": {"300 K": [-454, -260, -97, -29], "600 K": [-546, -350, -167, -47], "900 K": [-602, -405, -215, -62]}, "b": {"300 K": [-449, -255, -90, 6], "600 K": [-532, -335, -148, 0], "900 K": [-576, -378, -185, -15]}, "c": {"300 K": [-458, -264, -103, -39], "600 K": [-557, -361, -180, -73], "900 K": [-624, -427, -239, -104]}}, "conductivity_over_relaxation_time_1e18_per_ohm_m_s": {"300 K": [0.039, 0.38, 3.7, 27], "600 K": [0.036, 0.36, 3.5, 26], "900 K": [0.033, 0.33, 3.2, 25]}, "conductivity_over_relaxation_time_by_axis_1e18_per_ohm_m_s": {"a": {"300 K": [0.037, 0.37, 3.5, 24], "600 K": [0.034, 0.34, 3.2, 23], "900 K": [0.031, 0.31, 3.0, 21]}, "b": {"300 K": [0.025, 0.25, 2.2, 8.0], "600 K": [0.022, 0.22, 2.0, 7.4], "900 K": [0.018, 0.18, 1.6, 6.8]}, "c": {"300 K": [0.054, 0.54, 5.3, 49], "600 K": [0.053, 0.53, 5.2, 48], "900 K": [0.051, 0.51, 5.1, 48]}}, "fermi_level_above_the_conduction_band_bottom_eV": {"300 K": [-0.07, -0.01, 0.1, 0.38], "600 K": [-0.2, -0.08, 0.07, 0.37], "900 K": [-0.35, -0.17, 0.03, 0.35]}, "conductivity_mass_in_electron_masses": {"300 K": [0.73, 0.73, 0.77, 1.0], "600 K": [0.78, 0.78, 0.81, 1.1], "900 K": [0.84, 0.84, 0.87, 1.1]}, "seebeck_mass_in_electron_masses": {"300 K": [0.74, 0.74, 0.76, 1.1], "600 K": [0.77, 0.77, 0.79, 0.99], "900 K": [0.81, 0.82, 0.84, 0.99]}, "highest_power_factor_over_relaxation_time_1e10_W_per_m_K2_s": {"300 K": 3.7, "600 K": 10, "900 K": 20}, "doping_at_that_power_factor_per_cm3": {"300 K": 6e+19, "600 K": 2e+20, "900 K": 4e+20}, "seebeck_coefficient_at_that_power_factor_microvolt_per_K": {"300 K": -129, "600 K": -122, "900 K": -126}, "gap_of_these_bands_eV": 7.43}, "structure": {"cell": {"a": 8.089, "b": 11.849, "c": 4.41}, "sites": [["Sr", "4e", 0.25, 0.25, 0], ["Al", "4c", 0, 0, 0], ["B", "4b", 0.25, 0, 0.5], ["B", "8m", 0, 0.1353, 0.4629], ["O", "4g", 0, 0.25, 0.3462], ["O", "8m", 0, 0.1282, 0.7779], ["O", "16o", 0.145, 0.072, 0.304]], "relaxed_in": "r²SCAN", "starting_structure": "a guess, made by putting other elements into another crystal's structure, and relaxing or resizing it with learned potentials"}, "ground_state": {"method": "r²SCAN", "program": "dft", "energy_above_hull_meV_per_atom": 0, "magnetic_order": "none"}, "notes_on_the_results": {"notes": ["The bands are r²SCAN's, corrected by a fit to HSE06's own levels at 38 k-points. Near the edges the fit misses a point that is left out of it by about 4 meV, on average.", "The bands have a gap of 7.43 eV, against a gap of 6.20 eV in r²SCAN with spin–orbit coupling.", "Within 0.3 eV of their bottom, the conduction bands have minima at Γ (one valley)."]}, "run_times": {"this_property": ["r²SCAN+SOC single point with band energies, 6 runs (24 atoms, 54 k-points): from 13 s (bands at 8 k-points) to 38 s (bands at 64 k-points) on 16 vCPUs (AMD EPYC), summing to 2.2 min.", "Gaussian-process model of a hybrid's correction to the bands, 3 runs: 1 to 2 s each on 4 vCPUs (AMD EPYC), summing to 5 s.", "HSE06+SOC single point with band energies, 2 runs (24 atoms, 16 k-points, light settings): 81 s (bands at 12 k-points) and 1.7 min (bands at 18 k-points) on 16 vCPUs (AMD EPYC).", "BoltzTraP2, band interpolation and Boltzmann transport (24 atoms, 14 bands, 189 irreducible k-points): 5 s on 4 vCPUs (AMD EPYC).", "BoltzTraP2, band interpolation and search for valleys (24 atoms, 14 bands, 189 irreducible k-points): 3 s on 4 vCPUs (AMD EPYC).", "Together these used 85 vCPU-minutes."]}}